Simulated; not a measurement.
{"defect": "a vacancy of O", "passivant": "F", "place": "0.1 Å into the amorphous SiO₂ from interface 1, the upper (001) face of Si under SiO₂", "stack": "HfO₂/SiO₂ on Si(001)", "series": ["the passivants of one O vacancy (at O99, a vacancy of O) in a stack of HfO₂/SiO₂ on Si(001), by the passivant", "F, at the vacancy that O99 leaves in a stack of HfO₂/SiO₂ on Si(001), and in stacks of the same bonding, by the channel's share of Ge"], "model": "The clean cell has 289 atoms and is 10.9 × 10.9 Å in the plane. It repeats 16 Å of Si, 6 Å of amorphous SiO₂, 10 Å of amorphous HfO₂ and 6 Å of amorphous SiO₂, with no vacuum. The cell is a periodic stack of 16 Å of Si(001), at its own r²SCAN lattice in the plane, and 10 Å of amorphous HfO₂, of about 9.5 g/cm³, with 6 Å of amorphous SiO₂ between them on each side. The channel's two faces have 24 Si–O and 4 Si–H bonds, and 2 Si–Si between their own atoms. The film has just enough oxygen to close every shell. The learned potentials NEP89 and PET-MAD melted the film and cooled it over about 160 ps, with restraints that kept the faces' chosen bonds, the layers and a small dipole, and kept it from crystallising. It was chosen from several such quenches for a clean gap and a weak field in the channel, in r²SCAN. r²SCAN made and undid 24 defects in it, to let it settle, and relaxed its atoms and its period. A real interface has many local structures, and this is only one model.", "method": "Plane-wave PAW DFT in our DFT code, with waves that fade out about a cutoff of 510 eV and end at 561, the one k-point (¼, ¼, ¼) and 0.01 eV of Gaussian smearing. The meta-GGA r²SCAN and the screened hybrid HSE06 each relaxed all the atoms, at a fixed lattice. The learned potential PET-MAD, which knows no charge, relaxed 48 starts of the bare defect and 48 with the passivant, and proposed their forms. Rough neutral single points, and then the relaxed states' orbitals, suggested which charges could be stable with the Fermi level between about -1.6 and 2.7 eV on HSE06's scale below. No charge past ±4 was tried, nor past ±2 in a cell that differs from the clean one only by an O atom or an added H. r²SCAN relaxed the likeliest forms, and any that were built by rule, with the charge +2, 0, −1 or −2 when bare and +1, 0 or −1 with the passivant. In each charge that the bare defect or the passivated one held, it also relaxed any new form among the lowest two that another learned potential found from those forms and 32 or more distortions. For the bare and the passivated defect that search had two rounds, whose starts and forms are counted together, repeats included. The second had more and other distortions, and handed up to twice as many forms to r²SCAN. HSE06 relaxed the lowest of them, and further starts. Each charge's lowest state was then solved again with a free spin and a search for lower electronic states. A charge counts only if it stays at the defect, and its periodic images are removed by this study's own solution of Komsa and Pasquarello's model for layered dielectrics. The single points are only of the charges that HSE06 holds. So small a cell can't show a shallow level. A layer's band edges are calculated apart, in the same functional on a k-mesh, and lined up by the potential at its inner atoms. They are the bulk material's, and lack a thin layer's confinement, though a monolayer's are those of the lone sheet. A crystal's have r²SCAN's shift from spin–orbit coupling, which nothing else has, and a glass's lie in the tails of its bands. No energy has vibrations or temperature.", "known_errors": "Against 10 measured activation energies of H₂'s reaction with dangling bonds and of the H's loss, with zero-point terms, HSE06 was 0.35 eV off on average (16% of their size). That missed our marks, but beat predicting no change between like cases. The others' mean misses were: HISS 0.36 eV (17%), r²SCAN 0.39 eV (18%). At the Si and Ge of a channel, its barriers counted from H₂ in the gas were on average 0.33 eV too low (21%), and its energies to free an H atom 0.48 eV too high (18%). Some of the measured barriers count from H₂ dissolved in the oxide, which could move that first error by 0.1 eV (6%) either way. Those are all in Si, SiGe, SiC or SiO₂, and no other material's, passivant's or step's energy was checked. r²SCAN's anharmonic X–H stretches were on average 2.6% from 12 measured ones, some of them on free surfaces. That failed our check, as it did no better between like cases than predicting no change. Against 10 measured levels of dangling bonds at Si and SiC under SiO₂, HSE06 was 0.58 eV off on average (28% of the gap). That failed our check, as it did no better between like cases than predicting no change. On Si its +1/0 levels were on average 0.31 eV too low (28%), and its 0/−1 levels 0.13 eV too high (12%). On SiC those of a C adatom over a second-layer C, which may not be the measured centre, were 2.01 eV too high (62%). Against 46 measured levels of main-group defects in bulk crystals, placed in the middle of such stacks' channels, HSE06 gave a value for 43, and was 0.13 eV off on average (7% of the gap). That missed our marks, but beat predicting no change between like cases. Against 24 measured levels of transition metals placed likewise, HSE06 was 0.18 eV off on average (13% of the gap). That passed our check. Against 9 measured levels in insulators, which are less surely assigned, HSE06 gave a value for 7, and was 0.54 eV off on average (8% of the insulator's calculated gap), mostly too low. That missed our marks, but beat predicting no change between like cases. Against 36 measured valence offsets at insulators, HSE06 was 0.73 eV off on average (36% of their size), mostly too low. That missed our marks, but beat predicting no change between like cases. HSE06's isotropic hyperfine couplings were a median of 22% from 9 measured ones. That missed our marks, but beat predicting no change between like cases. This stack's HSE06 barrier for holes from Si into amorphous SiO₂, as a mean over its interfaces, is 0.61 eV (14%) under the median of 4 laboratories' measurements. This stack's HSE06 barrier for holes from amorphous HfO₂ into amorphous SiO₂, as a mean over its interfaces, is 0.54 eV (53%) under the median of 2 laboratories' measurements. This stack's HSE06 barrier for electrons from the valence edge of Si into amorphous SiO₂, as a mean over its interfaces, is 0.63 eV (15%) under the median of 2 laboratories' measurements. A 4×4 k-mesh moved r²SCAN's formation energies of seven defects by up to 0.03 eV (about 1%) in a stack on Si that is 12 Å wide, and a Si vacancy's by 0.18 eV (about 5%) in one of 11 Å. The search for forms had one round unless the method says two, and it can miss a lower one, above all in a glass. After one round, a harder search put some charge over 0.1 eV lower in r²SCAN in 18 of 70 random defects, by 0.55 eV on average (19% of those formation energies) and up to 1.3. After two, a third round did so in 8 of 50 others, by 0.47 eV on average (23% of those formation energies) and up to 1.0. A state with fewer than two unpaired electrons had our DFT code's light search for lower electronic states, and its standard one lowered none of 180 such states. In 139 defects, VASP's r²SCAN levels on the same structures differed by 0.02 eV on average (0.8% of the first layer's HSE06 gap). In 73 cases drawn at random, a wider search from another seed found a passivated form over 0.1 eV lower in r²SCAN for 21, by up to 3.44 eV (74% of its binding energy). In 69 cases, VASP's r²SCAN binding energy on the same structures differed by 0.03 eV on average (0.5%).", "notes": ["The lone interstitial: In HSE06's charge +1 it brings the new bonds Si52–F290 and Si63–F290. In HSE06's charge −1 it brings the new bond Si58–F290.", "Bare: In r²SCAN the search found a lower electronic state for charge −2, whose energy is given without a relaxation of its own.", "Bare: The defect may have further levels in its own layer's wider gap, since a charge whose orbital lies in the bands of Si can't be kept on it here.", "Bare: At a level outside the gap of Si, one of the two charges would in time give its carrier to those bands. It stays at the defect here, since this thin cell's gap is wider or its own atoms hold it.", "With the passivant: The defect may have further levels in its own layer's wider gap, since a charge whose orbital lies in the bands of Si can't be kept on it here."], "conventions": "Edges, levels and orbitals count from each functional's own valence edge of Si, where that layer comes nearest to the bare defect, though a lone interstitial inside that layer counts from the edge at its own place. A built-in field makes that edge vary with depth, which moves any energy that changes the charge. A binding energy is what it takes to remove the passivant, and a reaction energy is negative where passivation gives energy off. An energy at an edge or at mid-gap has the Fermi level there in Si, and each defect in its lowest held charge. Atoms keep their numbers in the clean stack, added ones follow those, and z runs across the layers. Each near atom is at its periodic image nearest the defect, so a bond may cross the cell's edge. An IAO charge is an atom's charge in our DFT code's intrinsic atomic orbitals.", "band_edges_eV": {"HSE06": {"Si": {"valence": 0.0, "conduction": 1.13}, "amorphous SiO₂": {"valence": -3.95, "conduction": 3.52}, "amorphous HfO₂": {"valence": -3.2, "conduction": 2.36}}, "HISS": {"Si": {"valence": 0.0, "conduction": 1.41}, "amorphous SiO₂": {"valence": -4.44, "conduction": 4.1}, "amorphous HfO₂": {"valence": -3.63, "conduction": 2.73}}, "TASK": {"Si": {"valence": 0.0, "conduction": 1.0}, "amorphous SiO₂": {"valence": -3.72, "conduction": 4.77}, "amorphous HfO₂": {"valence": -2.93, "conduction": 2.39}}, "r²SCAN": {"Si": {"valence": 0.0, "conduction": 0.76}, "amorphous SiO₂": {"valence": -3.35, "conduction": 3.01}, "amorphous HfO₂": {"valence": -2.68, "conduction": 1.77}}, "G₀W₀ from HSE06, in the bulk crystal, on HSE06's scale, with no like correction to the defect's levels": {"known_error": "G₀W₀'s edges aren't shown to be better than the hybrids'. It has no vertex terms or vibrations, its gap of Si is 1.41 eV, or 26% over the 1.12 measured at room temperature, and a start from r²SCAN made seven crystals' gaps 6 to 15% narrower.", "Si": {"valence": -0.55, "conduction": 0.86}}}, "binding_energy_eV": {"against a free F atom": {"with both in charge 0": {"HSE06": 3.69, "HISS": 3.82, "r²SCAN": 4.0}, "with both in charge −1": {"HSE06": 5.97, "HISS": 6.11}, "at the valence edge": {"HSE06": 4.64, "HISS": 4.99, "r²SCAN": 4.63}, "at mid-gap": {"HSE06": 4.08, "HISS": 4.28, "r²SCAN": 4.25}, "at the conduction edge": {"HSE06": 3.97, "HISS": 4.03, "r²SCAN": 4.19}}, "against interstitial F, as found at one place 6.5 Å into the Si": {"at the valence edge, where HSE06 gives that the charge +1": {"HSE06": 1.38, "r²SCAN": 1.39}, "at mid-gap, where HSE06 gives that the charge +1": {"HSE06": 1.38, "r²SCAN": 1.39}, "at the conduction edge, where HSE06 gives that the charge −1": {"HSE06": 1.31, "r²SCAN": 1.42}}}, "reaction_energy_at_mid-gap_eV": {"exchanging atoms with F₂ molecules": {"HSE06": -3.3, "HISS": -3.64, "r²SCAN": -3.39}, "from HF, giving off 1/2 H₂": {"HSE06": -0.39, "HISS": -0.59, "r²SCAN": -0.58}}, "effect on the gap of Si": {"bare, it is neutral across the gap; with the passivant, it has a deep level in the gap": ["HSE06", "HISS", "TASK", "r²SCAN"]}, "lowest_held_charges_as_the_Fermi_level_rises_through_that_gap": {"bare": {"HSE06": ["0"], "HISS": ["0"], "TASK": ["0"], "r²SCAN": ["0"]}, "passivated": {"HSE06": ["+1", "−1"], "HISS": ["+1", "0", "−1"], "TASK": ["+1", "−1"], "r²SCAN": ["+1", "−1"]}}, "charge_transition_levels_eV": {"bare": {"0/−1, which are never the lowest together in HSE06": {"HSE06": 3.13, "HISS": 3.49, "TASK": 3.34}, "0/−2": {"HSE06": 2.32, "HISS": 2.69, "TASK": 2.38, "r²SCAN": 1.96}, "−1/−2, which are never the lowest together in HSE06": {"HSE06": 1.5, "HISS": 1.89, "TASK": 1.41}}, "passivated": {"+1/0, which are never the lowest together in HSE06": {"HSE06": 0.95, "HISS": 1.17, "TASK": 0.73, "r²SCAN": 0.63}, "+1/−1": {"HSE06": 0.9, "HISS": 1.18, "TASK": 0.62, "r²SCAN": 0.6}, "0/−1, which are never the lowest together in HSE06": {"HSE06": 0.85, "HISS": 1.2, "TASK": 0.51, "r²SCAN": 0.57}}}, "agreement_of_the_functionals": {"spread_of_the_binding_energy_at_mid-gap": "0.20 eV, or 5% of HSE06's binding energy", "all_give_the_reaction_with_the_elements_one_sign": true}, "bare_at_mid-gap_in_HSE06": [{"charge": "0", "net_spin_moment_mu_B": 0, "atoms": [{"atom": "Si96", "bonds_angstrom": {"O107": 1.678, "Si88": 2.386, "Si87": 2.438, "Si95": 2.489}, "bond_angles_degrees": [97.6, 102.7, 105.7, 110.9, 114.8, 123.1], "iao_charge": 0.56, "iao_charge_in_the_clean_stack": 1.08}, {"atom": "Si95", "bonds_angstrom": {"O106": 1.649, "Si84": 2.371, "Si85": 2.403, "Si96": 2.489}, "bond_angles_degrees": [103.1, 103.6, 108.7, 110.1, 112.8, 118.6], "iao_charge": 0.56, "iao_charge_in_the_clean_stack": 1.08}], "distances_across_the_defect_angstrom": {"Si96–Si95": 2.49}, "new_bonds_angstrom": {"Si95–Si96": 2.49}, "largest_move_of_a_host_atom_angstrom": {"within 5 Å": 0.42, "beyond": 0.12}, "included_correction_for_periodic_images_eV": 0.0}], "passivated_in_HSE06": [{"charge": "+1", "net_spin_moment_mu_B": 0, "atoms": [{"atom": "F290", "bonds_angstrom": {"Si96": 1.778, "Si95": 1.804}, "bond_angles_degrees": [155.3], "iao_charge": -0.46}, {"atom": "Si96", "bonds_angstrom": {"O107": 1.624, "F290": 1.778, "Si88": 2.361, "Si87": 2.427}, "bond_angles_degrees": [95.9, 96.1, 101.9, 108.5, 116.7, 129.3], "iao_charge": 1.02, "iao_charge_in_the_clean_stack": 1.08}, {"atom": "Si95", "bonds_angstrom": {"O106": 1.606, "F290": 1.804, "Si84": 2.327, "Si85": 2.377}, "bond_angles_degrees": [94.4, 97.5, 105.9, 109.0, 117.0, 126.7], "iao_charge": 1.0, "iao_charge_in_the_clean_stack": 1.08}], "distances_across_the_defect_angstrom": {"Si96–Si95": 3.5}, "new_bonds_angstrom": {"Si95–F290": 1.8, "Si96–F290": 1.78}, "largest_move_of_a_host_atom_angstrom": {"within 5 Å": 0.19, "beyond": 0.06}, "included_correction_for_periodic_images_eV": -0.02, "near_atoms_angstrom": {"F290": [0.06, 0.01, -0.05], "Si95": [-1.28, -1.11, -0.51], "Si96": [1.34, 1.2, -0.34], "O106": [-1.83, -1.28, 0.99], "O107": [1.85, 1.3, 1.2], "Si87": [-0.03, 2.74, -1.61], "Si85": [0.02, -2.67, -1.74], "Si84": [-2.79, 0.19, -1.72], "Si88": [2.75, 0.04, -1.84], "Si160": [-1.68, -2.1, 2.39], "Si80": [1.32, -1.29, -3.19], "Si79": [-1.33, 1.42, -3.13], "Si175": [2.77, 0.75, 2.47], "O129": [3.01, -0.83, 2.24], "O220": [-0.53, -3.19, 2.09], "O97": [2.82, -2.67, -0.09], "O169": [-1.04, -1.19, 3.55], "Si93": [-1.92, 3.65, -0.49], "Si94": [1.72, -3.81, -0.54]}}, {"charge": "0", "net_spin_moment_mu_B": 1, "atoms": [{"atom": "F290", "bonds_angstrom": {"Si95": 1.62}, "iao_charge": -0.54}, {"atom": "Si96", "bonds_angstrom": {"O107": 1.659, "Si88": 2.361, "Si87": 2.422}, "bond_angles_degrees": [105.7, 115.2, 129.4], "iao_charge": 0.6, "iao_charge_in_the_clean_stack": 1.08}, {"atom": "Si95", "bonds_angstrom": {"F290": 1.62, "O106": 1.622, "Si84": 2.333, "Si85": 2.383}, "bond_angles_degrees": [100.9, 100.9, 107.5, 107.8, 113.8, 123.7], "iao_charge": 1.11, "iao_charge_in_the_clean_stack": 1.08}], "distances_across_the_defect_angstrom": {"Si96–Si95": 4.09}, "new_bonds_angstrom": {"Si95–F290": 1.62}, "largest_move_of_a_host_atom_angstrom": {"within 5 Å": 0.84, "beyond": 0.06}, "hirshfeld_spins": {"Si96": 0.47, "Si87": 0.08}, "hyperfine_couplings_MHz": [{"atom": "Si96", "isotope": "Si-29", "isotropic": -397.3, "principal_values": [-507.9, -343.2, -340.7]}, {"atom": "F290", "isotope": "F-19", "isotropic": 176.2, "principal_values": [158.8, 159.9, 209.8]}, {"atom": "Si87", "isotope": "Si-29", "isotropic": -93.3, "principal_values": [-106.6, -88.4, -84.8]}, {"atom": "Si88", "isotope": "Si-29", "isotropic": -54.9, "principal_values": [-64.0, -51.8, -48.9]}], "localised_orbitals": [{"eV": 0.0, "spin": "up", "filling": 1.0, "share_on_the_near_atoms": 0.72, "largest_shares": {"Si96": 0.39, "Si87": 0.08, "Si88": 0.06}}], "included_correction_for_periodic_images_eV": 0.0}, {"charge": "−1", "net_spin_moment_mu_B": 0, "atoms": [{"atom": "F290", "bonds_angstrom": {"Si95": 1.729}, "iao_charge": -0.6}, {"atom": "Si96", "bonds_angstrom": {"O107": 1.691, "Si88": 2.394, "Si87": 2.413, "Si95": 2.465}, "bond_angles_degrees": [102.9, 103.2, 106.9, 109.4, 110.2, 122.4], "iao_charge": 0.53, "iao_charge_in_the_clean_stack": 1.08}, {"atom": "Si95", "bonds_angstrom": {"O106": 1.684, "F290": 1.729, "Si85": 2.406, "Si96": 2.465, "Si84": 2.548}, "iao_charge": 0.85, "iao_charge_in_the_clean_stack": 1.08}], "distances_across_the_defect_angstrom": {"Si96–Si95": 2.46}, "new_bonds_angstrom": {"Si95–Si96": 2.46, "Si95–F290": 1.73}, "largest_move_of_a_host_atom_angstrom": {"within 5 Å": 0.58, "beyond": 0.14}, "included_correction_for_periodic_images_eV": -0.03}], "higher_forms_with_the_passivant": {"charge +1": {"r²SCAN": [{"eV_higher": 0.31, "net_spin_moment_mu_B": 0, "new_bonds_angstrom": {"Si87–F290": 1.84, "Si95–Si96": 2.47, "Si96–F290": 1.76}, "broken_bonds_angstrom": {"Si87–Si96": 3.35}}, {"eV_higher": 0.63, "net_spin_moment_mu_B": 0, "new_bonds_angstrom": {"Si85–F290": 1.8, "Si95–Si96": 2.48, "Si95–F290": 1.77}, "broken_bonds_angstrom": {"Si85–Si95": 3.37}}]}, "charge 0": {"r²SCAN": [{"eV_higher": 0.09, "net_spin_moment_mu_B": 1, "new_bonds_angstrom": {"Si96–F290": 1.61}}, {"eV_higher": 0.28, "net_spin_moment_mu_B": 1, "new_bonds_angstrom": {"Si95–F290": 1.82, "Si96–F290": 1.79}}, {"eV_higher": 0.35, "net_spin_moment_mu_B": 1, "new_bonds_angstrom": {"Si95–Si96": 2.43, "Si95–F290": 1.66}, "broken_bonds_angstrom": {"Si84–Si95": 3.07}}]}, "charge −1": {"r²SCAN": [{"eV_higher": 0.21, "net_spin_moment_mu_B": 0, "new_bonds_angstrom": {"Si95–F290": 1.61}}, {"eV_higher": 0.26, "net_spin_moment_mu_B": 0, "new_bonds_angstrom": {"Si95–Si96": 2.45, "Si96–F290": 1.73}}, {"eV_higher": 0.48, "net_spin_moment_mu_B": 0, "new_bonds_angstrom": {"Si96–F290": 1.6}}]}}, "run_times": ["r²SCAN relaxation in our DFT code, 36 runs (288 to 290 atoms): 105 to 1,275 s each on 16 vCPUs (AMD EPYC, Intel Xeon).", "search of the defect's forms with the learned potential PET-MAD, 6 runs (288 to 290 atoms): 299 to 561 s each on 16 vCPUs (AMD EPYC).", "r²SCAN single point with a search for lower states in our DFT code, 5 runs (288 to 290 atoms): 184 to 1,424 s each on 32 vCPUs (AMD EPYC).", "r²SCAN rough single points on the proposed forms in our DFT code, 10 runs (288 to 290 atoms): 49 to 228 s each on 16 vCPUs (AMD EPYC, Intel Xeon).", "relaxations with a learned potential, and not DFT, 14 runs (288 to 290 atoms): 5 to 17 s each on one shared H100.", "HSE06 relaxation in our DFT code, 4 runs (289 to 290 atoms): 231 to 481 s each on 32 vCPUs (AMD EPYC).", "HSE06 single point with a search for lower states in our DFT code, 4 runs (289 atoms): 66 to 76 s each on one H100.", "HSE06 relaxation in our DFT code, 5 runs (288 to 290 atoms): 22 to 82 s each on one H200.", "HSE06 single point with a search for lower states in our DFT code, 6 runs (288 to 290 atoms): 65 to 76 s each on one H200.", "HISS single point with a search for lower states in our DFT code, 4 runs (288 to 289 atoms): 81 to 100 s each on one H200.", "TASK single point with a search for lower states in our DFT code, 4 runs (288 to 289 atoms): 215 to 603 s each on 32 vCPUs (AMD EPYC, Intel Xeon).", "r²SCAN relaxation in our DFT code, 24 runs (289 atoms): 14 to 30 s each on one H100.", "r²SCAN single point with a search for lower states in our DFT code, 4 runs (289 atoms): 20 to 31 s each on one H100.", "HSE06 relaxation in our DFT code, 4 runs (289 atoms): 25 to 45 s each on one H100.", "HISS single point with a search for lower states in our DFT code, 3 runs (289 atoms): 102 to 112 s each on one H100.", "TASK single point with a search for lower states in our DFT code, 3 runs (289 atoms): 20 to 24 s each on one H100."]}